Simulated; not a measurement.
{"formula": "YV2Ru2", "space_group": "I4/mmm", "property": "magnetic ground state among collinear orders", "method": {"name": "r²SCAN", "program": "dft", "known_error": "On metals of V to Ni other than oxides and halides in our tests, it told rightly whether a magnet has a net moment or is an antiferromagnet in 82 of 96, made strong magnets' net moments 14% too large on average, and gave moments to 13 of 22 that have no magnetic order. Its competing phases and elements may have used any of our builds. Put on one zero, their energies agreed within 0.13 meV per atom in nine of ten, but about one magnetic run in fifty ended in another state."}, "notes": ["The moments are spins alone, and a site's is that within a sphere whose radius is about 0.4 of its atom's shortest bond.", "Plain r²SCAN's moments in the antiferromagnetic metals that we tested were about right where the measured ones are large, but 1 to 2 μB too high where those are about 2 μB or less. Plain r²SCAN also gives moments, small or large, to many metals that have no magnetic order."], "caution": "Some of these results are doubtful; see the notes after them.", "structure": {"cell": {"a": 4.129, "c": 10.312}, "sites": [["Y", "2a", 0, 0, 0], ["V", "4d", 0, 0.5, 0.25], ["Ru", "4e", 0, 0, 0.3746]], "relaxed_in": "r²SCAN", "starting_structure": "a calculated one from the Alexandria database"}, "values": {"magnetic_order": "antiferromagnetic", "kind_of_order_is_decided_in_this_method": false, "net_moment_μB_per_formula_unit": 0.0, "site_moments_μB": {"V": [0.53, -0.53]}, "list_of_orders": [{"order": "the ground state's order (spins opposed in all of the V–V pairs at 2.91 Å)", "energy_meV_per_magnetic_atom": -2.7}, {"order": "no moments", "energy_meV_per_magnetic_atom": 0}]}, "ground_state": {"method": "r²SCAN", "program": "dft", "energy_above_hull_meV_per_atom": 74}, "notes_on_the_results": {"notes": ["By their coarse meshes of k-points, the list's energies can be several meV off.", "The magnetic order is undecided, since the lowest states are too close to rank with confidence. The values are for one of them. Spins are opposed in all of the V–V pairs at 2.92 Å and in none at 4.13 Å. The spins form alternating (101) layers, 1.9 Å apart. DFT often gives a metal weak moments that the real one lacks, so this one's may not be real.", "This is the lowest state found from ten collinear starts. The list's distances and energies, per V, are from rougher runs with fewer k-points, on the structure relaxed from parallel spins. With the two compared states relaxed and with the full k-points, this state lies 3.1 meV per V below the state without moments."]}}